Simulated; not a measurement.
{"formula": "TiO", "space_group": "P-62m", "property": "vacancy", "of": {"defect": "O vacancy", "charge": 0}, "method": {"name": "r²SCAN+U (U = 1.4 eV on Ti) supercell, relaxed in a fixed cell", "program": "dft"}, "notes": ["It is in an antiferromagnetic supercell of 96 atoms that repeats every 10.0 Å.", "The crystal is a metal, so the vacancy's electrons weren't started on chosen atoms, where a U might hold them.", "With a U, the energy of elemental O has a shift that is fitted to measured formation enthalpies.", "In the compound the chemical potential of O is at most its element's, and wherever it is lower, the vacancy costs less by as much.", "The remaining notes are on the crystal's structure and ground state.", "r²SCAN+U can choose the wrong magnetic order, or give one to a crystal that really has none.", "A U can give moments to a compound with one d electron that really has none, as it does the metal SrVO₃, and VO₂, whose ions really pair."], "caution": "The crystal's structure or ground state is in some doubt; see the notes after the results.", "values": {"formation_energy_with_its_atom_put_in_its_element_eV": 6.06, "the_same_with_no_atom_moved_eV": 6.16, "element_as": "O₂'s fitted energy", "change_of_net_moment_muB": 0.0}, "structure": {"cell": {"a": 5.009, "c": 2.893}, "sites": [["Ti", "1a", 0, 0, 0], ["Ti", "2d", "1/3", "2/3", 0.5], ["O", "3f", 0.3917, 0, 0]], "relaxed_in": "r²SCAN+U (U = 1.4 eV on Ti)", "starting_structure": "a calculated one from the Materials Project"}, "ground_state": {"method": "r²SCAN+U", "program": "dft", "energy_above_hull_meV_per_atom": 13, "magnetic_order": "antiferromagnetic"}, "notes_on_the_results": {"notes": ["Relaxing moves the nearest atoms: 5 Ti by 0.02 Å inwards on average.", "A learned potential (PET-OMat) gave DFT its first guess, and found no other low minimum by pushing the atoms around this vacancy.", "The remaining notes are on the crystal's structure and ground state.", "The lowest calculated mixture of competing phases rests on the fitted energy of Ti, with which that metal's compounds are usually off by 0.1 eV for each of its atoms, and seldom by over 0.3. Alloys and other metal-rich compounds of Ti are left out in r²SCAN+U, and one of them might lower the mixture.", "The crystal comes out as a metal with its U, which suits insulators: a U favours moments, and an order of charges or orbitals that would open a gap can be missed."]}, "run_times": {"this_property": ["The learned potential PET-OMat, relaxations of a supercell with a vacancy (95 atoms, 1 defect position): 31 s on 16 vCPUs (Intel Xeon).", "r²SCAN+U relaxation in a fixed cell, 2 runs (3×3×3 k-mesh, spin-polarised, 4 steps): 28 min (96 atoms) and 41 min (95 atoms) on 16 vCPUs (AMD EPYC).", "r²SCAN+U single point, 2 runs (spin-polarised): 30 s (12 atoms, 1,440 k-points) and 15 min (95 atoms, 3×3×3 k-mesh) on 16 vCPUs (AMD EPYC).", "r²SCAN+U single point (12 atoms, 6×6×6 k-mesh, spin-polarised): 28 s on 4 vCPUs (Intel Xeon).", "r²SCAN+U single point (95 atoms, 180 k-points, spin-polarised): 46 min on 32 vCPUs (Intel Xeon).", "Together these used 47 vCPU-hours.", "Its runs, timed or not, include those on the perfect crystal, but not any shared ones behind its element's energy."]}}